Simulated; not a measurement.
{"material": "amorphous Al₃₉Hf₃₂Zr₂₉ oxide", "family": "amorphous high-κ oxides", "design": {"base": "Hf", "second": "Zr", "second_percent": 29, "third": "Al", "third_percent": 39, "fourth": null, "fourth_percent": 0, "nitrogen": 0}, "nominal_atomic_percent": {"Al": 13.9, "Hf": 11.41, "O": 64.35, "Zr": 10.34}, "method": "The learned potential PET-MAD-S 1.6 cooled 6 melts of about 100 atoms (starting temperature 3800 to 4500 K) at 83 to 99 K/ps, with its pressure corrected to DFT's, to 45% of their starting temperature, and then to 300 K in a few ps. r²SCAN+rVV10 then relaxed each glass's atoms and volume at 0 K. Springs kept the hot anions from pairing. So fast a quench leaves more disorder than a real glass has, and the composition may really crystallise or unmix. VASP then calculated the cells in r²SCAN+rVV10 at one k-point, without spin. A cell counts as relaxed if no force is over 0.15 eV/Å. A learned potential proposes how the ions follow a strain or a field, and directions in which it slides are pinned. That can leave one cell's modulus a fifth too high. The moduli are Voigt's averages, an upper bound. Neighbours are counted within 1.32 times the cation's usual distance to its three nearest anions, and their means are over the cations. The mean bond length averages each kind of bond's median. The formation energy is from the elements' crystals and molecules, whose runs had their own cutoff and k-meshes, with no correction. The electrons' responses are plain r²SCAN's. The spectrum is of independent electrons on a finer mesh, with the empty bands raised by HSE06's shift. Tauc's line is fitted where α is 30,000 to 200,000 per cm, and no gap is given where it ends well below the cells' lowest transitions. The index is at 633 nm, from ε∞ in a finite field, with that spectrum's dispersion.", "check_against_measurements": {"summary": "Against measurements on dense films and bulk glasses of oxides and oxynitrides, this method's mean error, and its root-mean-square error in a change, were: density 1% low and 5% (45 cases); Young's modulus 18% low and 21% (29 cases); index 1% high and 3% (34 cases); dielectric constant κ 3% low and 37% (76 cases); Tauc gap 13% low and 23% (31 cases, and 1 with no value). Over amorphous materials of all sorts, they were 1% high and 2% for 50 bond lengths, and 1% high and 13% for 53 coordination numbers. No formation energy or thermal conductivity was compared.", "properties": {"density": {"bar": "met", "least_change_taken_as_resolved": "12%"}, "Young's modulus": {"bar": "missed, with an error in a change of 21% (23% among films), against a bar of 11% and 64% for predicting no change", "least_change_taken_as_resolved": "26%"}, "refractive index": {"bar": "missed, with an error in a change of 4.1% among films, against a bar of 3.5% and 19% for predicting no change", "least_change_taken_as_resolved": "7%"}, "dielectric constant κ": {"bar": "missed, with an error in a change of 37% (45% among films), against a bar of 15% and 90% for predicting no change", "least_change_taken_as_resolved": "57%"}, "Tauc gap": {"bar": "missed, with an error in a change of 23%, against a bar of 9% and 39% for predicting no change", "least_change_taken_as_resolved": "26%"}, "mean bond length": {"bar": "missed, with an error in a change of 2.7% among films, against a bar of 2% and 22% for predicting no change", "least_change_taken_as_resolved": "4%"}, "mean coordination number": {"bar": "missed, with an error in a change of 13% (15% among films), against a bar of 10% and 69% for predicting no change", "least_change_taken_as_resolved": "17%"}}}, "density_g_per_cm3": {"mean": 5.997, "standard_error": 0.059, "cells": 6}, "youngs_modulus_gpa": {"mean": 134.817, "standard_error": 5.859, "cells": 6}, "refractive_index": {"mean": 1.971, "standard_error": 0.011, "cells": 4}, "static_dielectric_constant": {"mean": 16.254, "standard_error": 0.606, "cells": 4}, "tauc_gap_ev": {"mean": 5.434, "standard_error": 0.027, "cells": 4}, "mean_coordination": {"mean": 5.656, "standard_error": 0.038, "cells": 6}, "mean_bond_length_angstrom": {"mean": 2.012, "standard_error": 0.002, "cells": 6}, "formation_energy_ev_per_atom": {"mean": -3.507, "standard_error": 0.006, "cells": 6}, "reuss_lower_bound_on_youngs_modulus_gpa": 112.532, "neighbours": {"Al": {"O": {"number": 4.595, "median_distance_angstrom": 1.806}}, "Hf": {"O": {"number": 6.333, "median_distance_angstrom": 2.098}}, "O": {"Al": {"number": 0.995, "median_distance_angstrom": 1.806}, "Hf": {"number": 1.126, "median_distance_angstrom": 2.098}, "Zr": {"number": 1.013, "median_distance_angstrom": 2.12}}, "Zr": {"O": {"number": 6.339, "median_distance_angstrom": 2.12}}}, "spectrum": {"note": "Near and below the gap it includes the defect states that so fast a quench leaves.", "photon_energy_ev": [4.4, 4.9, 5.4, 5.9, 6.4, 6.9, 7.4, 7.9, 8.4], "epsilon_2": [0.0, 0.0, 0.026, 0.276, 1.054, 2.183, 3.316, 3.979, 4.359]}, "notes_on_the_results": {"remarks": ["HSE06's highest filled and lowest empty levels at Γ, which may be a defect's, lie 5.09, 5.31, 5.01, 5.33 eV apart in the cells. It puts the six levels on each side of the gap 1.17 eV further apart, on average, than r²SCAN does.", "Tauc's line is fitted to the cells' mean r²SCAN spectrum of independent electrons, raised by that much, where α is 30,000 to 200,000 cm⁻¹. α first reaches 10,000 cm⁻¹ at 5.65 eV and 100,000 cm⁻¹ at 6.25 eV.", "The cells' own indices are 1.981, 1.991, 1.973, 1.939, and those cells' mean density is 6.051 g/cm³."]}, "run_times": ["melt and quench on the learned potential PET-MAD-S 1.6 (with VASP's single points, to correct its pressure), 6 runs (98 to 101 atoms): 4,342 to 7,848 s each on 4 vCPUs (AMD EPYC, Intel Xeon).", "r²SCAN+rVV10 relaxation in VASP, 6 runs (98 to 101 atoms): 207 to 671 s each on 16 vCPUs (AMD EPYC, Intel Xeon).", "r²SCAN response to a field in VASP, 4 runs (98 to 101 atoms): 1,337 to 1,699 s each on 16 vCPUs (AMD EPYC, Intel Xeon).", "r²SCAN+rVV10 force constants in VASP, 4 runs (98 to 101 atoms): 608 to 865 s each on 16 vCPUs (AMD EPYC, Intel Xeon).", "r²SCAN+rVV10 elastic constants in VASP, 6 runs (98 to 101 atoms): 956 to 2,404 s each on 16 vCPUs (AMD EPYC).", "HSE06 levels in VASP, 4 runs (98 to 101 atoms): 151 to 313 s each on 16 vCPUs (AMD EPYC, Intel Xeon).", "r²SCAN optical spectrum in VASP, 4 runs (98 to 101 atoms): 554 to 1,059 s each on 16 vCPUs (AMD EPYC, Intel Xeon)."]}